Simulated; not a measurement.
{"formula": "Sr5Sb3O", "space_group": "I4/mcm", "property": "magnetic ground state among collinear orders", "method": {"name": "r²SCAN+rVV10", "program": "dft", "known_error": "On insulators without a U in our tests, it told rightly whether a magnet has a net moment or is an antiferromagnet in 124 of 135, missed measured ordered moments by 0.4 μB on average, and gave an order to 9 of 22 that really have none. Its competing phases and elements may have used any of our builds. Put on one zero, their energies agreed within 0.13 meV per atom in nine of ten, but about one magnetic run in fifty ended in another state."}, "notes": ["The moments are spins alone, and a site's is that within a sphere whose radius is about 0.4 of its atom's shortest bond.", "A label such as Sb2 counts that element's sites, in the structure's order.", "The values with spin–orbit coupling rest on a further run, with no atom moved and the spins started along c. All the others leave it out.", "With spin–orbit coupling a gap in r²SCAN+rVV10 is usually too narrow, so it needn't be nearer the real one than the gap without."], "caution": "Some of these results are doubtful; see the notes after them.", "structure": {"cell": {"a": 8.674, "c": 15.148}, "sites": [["Sr", "4c", 0, 0, 0], ["Sr", "16l", 0.1495, 0.6495, 0.1522], ["Sb", "4a", 0, 0, 0.25], ["Sb", "8h", 0.3582, 0.8582, 0], ["O", "4b", 0, 0.5, 0.25]], "relaxed_in": "r²SCAN+rVV10", "starting_structure": "a calculated one from the Alexandria database"}, "values": {"magnetic_order": "antiferromagnetic", "kind_of_order_is_decided_in_this_method": true, "net_moment_μB_per_formula_unit": 0.0, "site_moments_μB": {"Sb2": [0.22, -0.22, 0.19, -0.19]}, "with_spin_orbit": {"sizes_of_spin_moments_μB": {"Sb": {"from": 0.0, "to": 0.2}}}, "without_it_on_the_same_k_points": {"sizes_of_spin_moments_μB": {"Sb": {"from": 0.0, "to": 0.22}}}, "list_of_orders": [{"order": "the ground state's order (spins opposed in half of the Sb2–Sb2 pairs at 4.73 Å and none at 7.96 Å)", "energy_meV_per_magnetic_atom": -7.2}, {"order": "spins opposed in half of the Sb2–Sb2 pairs at 4.73 Å and all at 7.96 Å", "energy_meV_per_magnetic_atom": -7.1}, {"order": "parallel spins", "energy_meV_per_magnetic_atom": 0}, {"order": "spins opposed in none of the Sb2–Sb2 pairs at 4.73 Å and all at 7.96 Å", "energy_meV_per_magnetic_atom": 0.1}]}, "ground_state": {"method": "r²SCAN+rVV10", "program": "dft", "energy_above_hull_meV_per_atom": 28}, "notes_on_the_results": {"notes": ["By their coarse meshes of k-points, the list's energies can be several meV off.", "Spins are parallel out to 3.48 Å, and opposed in half of the Sb2–Sb2 pairs at 4.73 Å and in all at 6.68 Å. The spins form (110) layers 1.7 to 2.7 Å apart, three up and three down.", "This is the lowest state found from ten collinear starts. The list's distances and energies, per magnetic atom, are from rougher runs with fewer k-points, on the structure relaxed from parallel spins. With the full k-points, and relaxed only where that promised a gain, this state lies 8.9 meV per magnetic atom below parallel spins. Relaxing this order promised next to no gain, so its structure is the one to which the parallel start relaxed. The list leaves out further states, from +4.6 up. The atoms that count as magnetic here are 2/3 of the Sb.", "In r²SCAN+rVV10, a gap as narrow as this crystal's is often half the real one, or less."]}}